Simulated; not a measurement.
{"formula": "Rb6SrCl8", "space_group": "Fm-3m", "property": "electric field gradients and quadrupole couplings", "method": {"name": "r²SCAN+rVV10", "program": "dft", "known_error": "In our tests on 74 crystals, 83 quadrupole couplings of various elements lay typically 10% from the measured ones, and within 25% four times in five, though small ones can be far off."}, "notes": ["The gradients are for atoms at rest. Vzz is the tensor's principal value of largest size. A coupling is the size of eQVzz/h, for the isotope's tabulated quadrupole moment Q (Stone, IAEA, INDC(NDS)-0833, 2021). A site's number counts its element's sites in the structure's order.", "The remaining notes are on the crystal's structure and ground state.", "The gap of a halide in r²SCAN+rVV10 is typically 25 to 35% too narrow, by our tests."], "structure": {"cell": {"a": 13.05}, "sites": [["Rb", "24d", 0, 0.25, 0.25], ["Sr", "4a", 0, 0, 0], ["Cl", "8c", 0.25, 0.25, 0.25], ["Cl", "24e", 0.2214, 0, 0]], "relaxed_in": "r²SCAN+rVV10", "starting_structure": "a calculated one from the Alexandria database"}, "values": {"sites": {"Rb": {"Vzz_1e21_V_per_m2": 1.98, "asymmetry": 0.7, "isotope": "87Rb", "quadrupole_coupling_size_MHz": 6.4, "highest_NQR_line_MHz": 3.45}, "Sr": {"Vzz_1e21_V_per_m2": 0.0}, "Cl1": {"Vzz_1e21_V_per_m2": 0.0}, "Cl2": {"Vzz_1e21_V_per_m2": 0.6, "asymmetry": 0.0, "Vzz_axis": "along ⟨100⟩ (towards a neighbouring Sr)", "isotope": "35Cl", "quadrupole_coupling_size_MHz": 1.18, "highest_NQR_line_MHz": 0.588}}}, "ground_state": {"method": "r²SCAN+rVV10", "program": "dft", "energy_above_hull_meV_per_atom": 24, "magnetic_order": "none"}, "notes_on_the_results": {"notes": ["By Löwdin's projections, Cl2's p orbital along the axis of Vzz holds 1.89 electrons, and the two across it 1.91 each on average. These counts move charge from anions to cations, so they compare only between sites with like neighbours, and to about 0.03 electron. In our tests an imbalance of under 0.2 electron followed the gradient poorly."]}, "run_times": {"this_property": ["r²SCAN+rVV10 single point with electric field gradients (15 atoms, 4×4×4 k-mesh): 25 s on 4 vCPUs (Intel Xeon).", "r²SCAN+rVV10 single point (15 atoms, 4×4×4 k-mesh): 50 s on 4 vCPUs (Intel Xeon).", "Together these used 5.0 vCPU-minutes."]}}